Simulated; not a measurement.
{"formula": "Y3AgN", "space_group": "Imma", "property": "optical response and colour of a metal", "method": {"name": "r²SCAN", "program": "dft", "known_error": "In our tests on 21 metals, its reflectance near 633 nm missed the measured one by 4 percentage points in the median, but by 19 to 28 in copper, TiN and AuAl₂, and in an earlier test by 38 in VN."}, "notes": ["The spectrum is that of independent particles, without local fields or spin–orbit coupling. The free electrons' damping isn't calculated, but taken as 0.1 eV. The transitions between bands are smeared by 0.1 eV, and their lifetimes, which would smooth peaks and dips, are left out.", "A reflectance is a flat surface's at normal incidence, and the colour is that of its mirror reflection in daylight. They and ε are means over polarisations. The film is free-standing and has that mean ε, and the sunlight is AM1.5G. The sphere is far smaller than the wavelength, and a value for a range is a mean over photon energy.", "r²SCAN puts the filled d bands of Ag too high, so any transitions from them begin too low, in a true metal by some tenths of an eV.", "The lowest plasmon is taken as the first energy at which ε₁ rises through zero with an ε₂ under 2, or under 5 if that zero is sharp. The strongest peak of energy loss can lie far higher. Over 8 eV ε₁ often grazes zero, so the plasmon can be many eV wide, and another zero could have counted. Its energy hasn't been tested against measurement."], "structure": {"cell": {"a": 6.82, "b": 9.429, "c": 6.737}, "sites": [["Y", "4e", 0, 0.25, 0.0842], ["Y", "8g", 0.25, 0.5437, 0.25], ["Ag", "4e", 0, 0.25, 0.5108], ["N", "4a", 0, 0, 0]], "relaxed_in": "r²SCAN", "starting_structure": "a calculated one from the Alexandria database"}, "values": {"unscreened_plasma_energy_of_free_electrons_eV": 2.49, "least_unscreened_plasma_energy_over_polarisations_eV": 2.24, "polarisation_of_plasmon_and_onset": "along a", "lowest_plasmon_eV": 11.95, "interband_onset_eV": null, "reflectance_percent": {"450 nm": 39, "550 nm": 38, "633 nm": 39, "650 nm": 40}, "permittivity_at_633_nm": {"ε1": 2.5, "ε2": 10}, "interband_ε2": {"0.5 eV": 20, "0.75 eV": 16, "1 eV": 16, "1.25 eV": 17, "1.5 eV": 12, "2 eV": 9.7, "3 eV": 9.6, "5 eV": 5.5}, "colour_CIELAB": {"L*": 68, "a*": 0, "b*": -1, "C*": 1}, "sunlight_absorbed_by_an_opaque_piece_percent": 57, "daylight_through_a_10_nm_film_percent": 40, "width_of_hyperbolic_range_eV": 0.0, "absorption_of_a_small_sphere_in_water_um2_per_um3": {"400 to 700 nm": 18, "700 to 1350 nm": 8.2}, "mean_interband_ε2_from_800_to_2500_nm": 16}, "ground_state": {"method": "r²SCAN", "program": "dft", "energy_above_hull_meV_per_atom": 0, "magnetic_order": "none"}, "notes_on_the_results": {"notes": ["The free electrons' plasma energy is 2.49 eV (2.6 along a, 2.6 along b and 2.2 along c). The plasmon is given for light polarised along a, where the crystal conducts best. That polarisation's ε₁ first rises through zero at 0.74 eV, but with an ε₂ of 19 that is too damped to count as a plasmon. The lowest zero that is sharp, or has little loss, is the plasmon at 11.95 eV.", "For light polarised along a, the ε₂ of the transitions between bands is already over 1 at 0.3 eV, the lowest energy that is looked at, so no onset is given. A clear window, in which it stays under 1 just above the plasmon, is looked for only where the plasmon lies under 5 eV.", "At 633 nm, depending on the polarisation, it reflects 35% along a, 38% along b and 44% along c, a contrast of 9 points.", "The absorption of a small sphere of it in water has no strong, clear peak between 0.5 and 5 eV, but rises to 54 μm² per μm³ by 5 eV. The sphere's plasmon needs ε₁ near −3.5 and a small ε₂.", "From 2.86 eV to 3.37 eV, ε₁ is negative for one polarisation and positive for another, and that is the widest of several such stretches. But to count as hyperbolic it has to be larger in size than ε₂ in both, and no such range is 0.05 eV wide. Within that stretch it comes nearest at 3.20 eV, where ε is 3.7 + 7.0i along a, 2.4 + 10i along b and −1.8 + 8.6i along c."]}, "run_times": {"this_property": ["r²SCAN single point with independent-particle optics (10 atoms, 300 k-points, 92 empty bands): 64 min on 4 vCPUs (AMD EPYC)."]}}